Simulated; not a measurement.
{"formula": "Rb3Y3PaSe8", "space_group": "R-3m", "property": "band gap and magnetic moments under pressure", "method": {"name": "r²SCAN+rVV10, from cells of slightly less and more volume with the shape and atoms relaxed, at 0 K", "program": "dft", "known_error": "In our tests of r²SCAN on nine mostly stiff crystals without moments, the gap's dE/d ln V was on average 1.0 eV from the measured one and its dE/dP 7 meV per GPa, though a soft crystal's error per GPa can be many times that, and those tests say nothing of a magnet's slopes."}, "notes": ["The slopes leave out spin–orbit coupling, which can change them.", "The remaining notes are on the crystal's structure and ground state.", "Few compounds of Pa have been made, so a missing competing phase is likelier than usual.", "A partly filled 5f shell has several states in r²SCAN, and a calculation can end in one that is up to 0.1 eV per atom above the lowest, with another gap and another ranking of the magnetic orders.", "r²SCAN puts the filled 5f levels of protactinium too high and the empty ones too low, so the real gap may be much wider than r²SCAN's.", "With spin–orbit coupling a gap in r²SCAN+rVV10 is usually too narrow, so it needn't be nearer the real one than the gap without.", "r²SCAN+rVV10 can choose the wrong magnetic order, or give one to a crystal that really has none."], "caution": "The crystal's structure or ground state is in some doubt; see the notes after the results.", "values": {"gap_slope_with_pressure_meV_per_GPa": -66.5, "gap_slope_with_log_volume_eV": 2.26, "least_direct_gap_slope_with_log_volume_eV": 2.24, "log_moment_slope_with_log_volume": 0.09, "hydrostatic_bulk_modulus_GPa": 34.1}, "structure": {"cell": {"a": 8.353, "c": 23.996}, "sites": [["Rb", "9d", 0.5, 0, 0.5], ["Y", "9e", 0.5, 0, 0], ["Pa", "3a", 0, 0, 0], ["Se", "6c", 0, 0, 0.268], ["Se", "18h", 0.1667, 0.8333, 0.0653]], "relaxed_in": "r²SCAN+rVV10", "starting_structure": "a calculated one from the Alexandria database"}, "ground_state": {"method": "r²SCAN+rVV10", "program": "dft", "energy_above_hull_meV_per_atom": 4, "band_gap_eV": 0.73, "band_gap_with_spin_orbit_eV": 0.58, "magnetic_order": "antiferromagnetic", "kind_of_order_is_decided_in_this_method": false}, "notes_on_the_results": {"notes": ["With 2% less and more volume (steps of 0.02 in ln V), and the shape and atoms relaxed, in the same magnetic order, the pressure changes by +0.71 and −0.65 GPa, which is a bulk modulus of 34.1 GPa. Each 1% of volume changes a by 0.27% and c by 0.45%.", "The r²SCAN+rVV10 gap changes by −46 meV when squeezed and by +45 meV when stretched, so dE/d ln V is 2.26 eV and dE/dP is −66.5 meV per GPa.", "The least direct gap changes by −45 meV when squeezed and by +45 meV when stretched, so its dE/d ln V is 2.24 eV and its dE/dP is −65.9 meV per GPa.", "The integral of the spin density's size, which is 0.09 μB per atom, changes by −0.18% when squeezed and by +0.18% when stretched, so d ln m/d ln V is 0.09.", "The remaining notes are on the crystal's structure and ground state.", "The ground state's moments on protactinium are the spins alone, without the orbital moments that spin–orbit coupling brings. The real moments on protactinium, and their order, may be quite different, or they may vanish.", "The magnetic order is undecided, since the lowest states are too close to rank with confidence. The spins lie 8.4 Å or more apart and hardly couple, so they would be paramagnetic at all but the lowest temperatures.", "The ground state's band edges weren't searched for again with spin–orbit coupling, so its gap with that may be too wide."]}, "run_times": {"this_property": ["r²SCAN+rVV10 relaxation in a fixed cell, 7 runs (30 atoms, 48 k-points, spin-polarised): from 2.3 min (1 step) to 10 min (5 steps) on 16 vCPUs (Intel Xeon), summing to 39 min.", "r²SCAN+rVV10 single point with band energies, 3 runs (30 atoms, 48 k-points, spin-polarised): from 1.9 min (bands at 34 k-points) to 2.1 min (bands at 32 k-points) on 16 vCPUs (Intel Xeon), summing to 6.0 min.", "Together these used 12 vCPU-hours."]}}